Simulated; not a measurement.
{"formula": "C6H8Br2O2S", "space_group": "P-1", "property": "relaxed structure and formation energy", "method": {"name": "r²SCAN+rVV10", "program": "dft", "known_error": "On molecular and organic crystals with hydrogen in our tests, none with a Hubbard U, it put 14 formation energies 0.1 eV per atom below their measured enthalpies, and made volumes 5% too small, on average. Its competing phases and elements may have used any of our builds. Put on one zero, their energies agreed within 0.13 meV per atom in nine of ten, but about one magnetic run in fifty ended in another state."}, "notes": ["The hull is built from a list of measured and predicted phases of these elements, in the same method. Most of those were relaxed by a learned potential and then loosely by DFT, which in a few left the potential's cell as it was.", "The formation energy leaves out zero-point energy, which matters with so much hydrogen.", "The cohesive energy is relative to free atoms, and not to free molecules.", "An organic compound can lie far above the hull and still keep, since its bonds change only over high barriers.", "The groups are judged by their atoms' distances, and leave out bonds to metals.", "A label such as C1 counts that element's sites, in the structure's order.", "The formation energy is relative to graphite, H₂ molecules, O₂ molecules, orthorhombic S₈ and solid Br₂.", "Our list of phases has no other structure of this formula, so none was compared.", "In a crystal of molecules, the gap in r²SCAN+rVV10 was typically 35 to 45% narrower than by G₀W₀ in our tests."], "values": {"formation_energy_eV_per_atom": -0.237, "energy_above_hull_meV_per_atom": 232, "cohesive_energy_eV_per_atom": 4.27, "band_gap_eV": 3.48, "gap_is_direct": true, "least_direct_gap_eV": 3.48, "density_g_per_cm3": 2.23, "volume_Å3_per_atom": 11.9, "magnetic_order": "none", "covalent_groups_of_non_metals_per_formula_unit": {"C6H8Br2O2S": 1}, "dimensions_of_bonding": 0, "is_polar": false, "nearest_neighbours_Å": {"C–H": 1.08, "C–C": 1.35, "O–S": 1.44, "C–Br": 1.99}, "neighbours": {"C1, C4, C7 and C10": "2 H at 1.09 Å (110 to 111° apart), 1 C at 1.50 Å and 1 S at 1.79 to 1.80 Å (C–C–S 103°)", "C2, C5, C8 and C12": "3 C at 1.35 to 1.50 Å", "C3, C6, C9 and C11": "2 H at 1.08 to 1.09 Å (109 to 111° apart), 1 C at 1.47 Å and 1 Br at 1.99 to 2.00 Å (C–C–Br 109 to 112°)", "H1, H2, H3, H4, H5, H6, H7, H8, H9, H10, H11, H12, H13, H14, H15 and H16": "1 C at 1.08 to 1.09 Å", "O1, O2, O3 and O4": "1 S at 1.44 to 1.45 Å", "S1 and S2": "2 O at 1.44 to 1.45 Å (118° apart) and 2 C at 1.79 to 1.80 Å", "Br1, Br2, Br3 and Br4": "1 C at 1.99 to 2.00 Å"}, "lowest_mixture_of_other_formulas": [{"formula": "(H3O)Br", "space_group": "R3m", "share_of_atoms": 0.526, "formation_energy_eV_per_atom": -0.827, "structure_is_from": "the Materials Project"}, {"formula": "C", "share_of_atoms": 0.289}, {"formula": "CH4", "space_group": "I-43m", "share_of_atoms": 0.132, "formation_energy_eV_per_atom": -0.258, "structure_is_from": "the Materials Project"}, {"formula": "S", "share_of_atoms": 0.053}], "energy_above_that_mixture_meV_per_atom": 232}, "measured": ["The calculation began from the structure of COD 7238779 (doi:10.1039/c2ra22502f).", "Measured: volume 12.26 Å³/atom (100 K, diffraction)."], "structure": {"cell": {"a": 9.296, "b": 9.555, "c": 12.387, "alpha": 70.11, "beta": 73.65, "gamma": 62.06}, "sites": [["C", "2i", 0.0057, 0.2623, 0.2542], ["C", "2i", 0.0204, 0.2562, 0.3733], ["C", "2i", 0.1204, 0.6364, 0.5603], ["C", "2i", 0.1481, 0.7722, 0.0945], ["C", "2i", 0.1684, 0.1546, 0.408], ["C", "2i", 0.2115, 0.1242, 0.5216], ["C", "2i", 0.2979, 0.0718, 0.3188], ["C", "2i", 0.3166, 0.7708, 0.0521], ["C", "2i", 0.3422, 0.8895, 0.9448], ["C", "2i", 0.3697, 0.573, 0.2353], ["C", "2i", 0.3935, 0.3658, 0.9032], ["C", "2i", 0.4312, 0.6646, 0.1219], ["H", "2i", 0.0189, 0.3683, 0.1894], ["H", "2i", 0.0627, 0.8753, 0.1326], ["H", "2i", 0.1001, 0.6467, 0.4753], ["H", "2i", 0.1064, 0.7451, 0.7495], ["H", "2i", 0.095, 0.7658, 0.0288], ["H", "2i", 0.1086, 0.1713, 0.5867], ["H", "2i", 0.1642, 0.5097, 0.6097], ["H", "2i", 0.2898, -0.0033, 0.5547], ["H", "2i", 0.2512, 1.0133, 0.9453], ["H", "2i", 0.3146, 0.4961, 0.8857], ["H", "2i", 0.3404, 0.6313, 0.3056], ["H", "2i", 0.3769, 0.9443, 0.3527], ["H", "2i", 0.3732, 0.1394, 0.2692], ["H", "2i", 0.354, 0.3035, 0.989], ["H", "2i", 0.4515, 0.4439, 0.2608], ["H", "2i", 0.4648, 0.887, 0.9238], ["O", "2i", 0.0533, 0.6119, 0.3066], ["O", "2i", 0.1318, 0.9458, 0.2696], ["O", "2i", 0.2243, 0.4554, 0.1573], ["O", "2i", 0.254, 0.1102, 0.1029], ["S", "2i", 0.1787, 0.082, 0.2232], ["S", "2i", 0.1829, 0.5878, 0.2085], ["Br", "2i", 0.308, 0.8514, 0.8067], ["Br", "2i", 0.3129, 0.6892, 0.5324], ["Br", "2i", 0.342, 0.2886, 0.7939], ["Br", "2i", 0.3546, 0.2375, 0.5033]], "relaxed_in": "r²SCAN+rVV10", "before_relaxation": {"source": "a measured one from the Crystallography Open Database", "space_group": "P-1", "cell": {"a": 9.33, "b": 9.624, "c": 12.48, "alpha": 70.66, "beta": 73.73, "gamma": 63.12}, "sites": [["C", "2i", 0.0074, 0.2589, 0.2577], ["C", "2i", 0.0201, 0.2545, 0.3769], ["C", "2i", 0.119, 0.6371, 0.5583], ["C", "2i", 0.1548, 0.7671, 0.0951], ["C", "2i", 0.1648, 0.1546, 0.4111], ["C", "2i", 0.2097, 0.1256, 0.5242], ["C", "2i", 0.2912, 0.071, 0.3224], ["C", "2i", 0.3241, 0.7671, 0.0527], ["C", "2i", 0.3497, 0.8843, 0.9454], ["C", "2i", 0.3697, 0.5742, 0.2335], ["C", "2i", 0.3901, 0.3641, 0.9022], ["C", "2i", 0.4345, 0.6644, 0.1214], ["H", "2i", 0.0171, 0.3539, 0.2027], ["H", "2i", 0.0813, 0.8606, 0.125], ["H", "2i", 0.0921, 0.6509, 0.4848], ["H", "2i", 0.0951, 0.7433, 0.7435], ["H", "2i", 0.1109, 0.7651, 0.034], ["H", "2i", 0.1124, 0.1675, 0.5778], ["H", "2i", 0.1418, 0.5267, 0.6007], ["H", "2i", 0.2637, 0.0113, 0.5553], ["H", "2i", 0.2774, 0.9919, 0.9541], ["H", "2i", 0.3242, 0.4777, 0.8953], ["H", "2i", 0.3484, 0.6239, 0.2955], ["H", "2i", 0.3549, 0.9604, 0.3572], ["H", "2i", 0.3637, 0.1256, 0.2826], ["H", "2i", 0.3636, 0.3074, 0.9801], ["H", "2i", 0.4456, 0.4634, 0.2531], ["H", "2i", 0.4606, 0.8757, 0.932], ["O", "2i", 0.0596, 0.6092, 0.3035], ["O", "2i", 0.1241, 0.9493, 0.2723], ["O", "2i", 0.2247, 0.4577, 0.1554], ["O", "2i", 0.2497, 0.1082, 0.1091], ["S", "2i", 0.1744, 0.0818, 0.2278], ["S", "2i", 0.1868, 0.5873, 0.2063], ["Br", "2i", 0.3093, 0.8497, 0.8112], ["Br", "2i", 0.3125, 0.6827, 0.5332], ["Br", "2i", 0.3409, 0.2895, 0.7932], ["Br", "2i", 0.3563, 0.2327, 0.5045]]}}, "notes_on_the_results": {"notes": ["DFT reaches this structure both by itself and after a learned potential has taken the relaxation's first steps. No distortion of lower symmetry was looked for, except any that an order of spins or orbitals brings, so the crystal may be unstable against one.", "The strongest bonds, judged by their lengths, form separate C₆H₈O₂SBr₂ groups, and the shortest contact between those is H–O at 2.31 Å. Between atoms other than H it is C–O at 3.04 Å.", "No moments survive from a start with parallel spins.", "The band gap is direct, at Γ."]}, "run_times": {"relaxation_and_ground_state": ["The learned potential PET-MAD, first guess at the structure, which DFT may not use (76 atoms): 56 s on 4 vCPUs (AMD EPYC).", "r²SCAN+rVV10 single point, 2 runs (76 atoms, 12 k-points, spin-polarised): 15 to 18 s each on 16 vCPUs (AMD EPYC).", "r²SCAN+rVV10 relaxation, 3 runs (76 atoms): from 21 s (8 k-points, 9 steps) to 1.9 min (12 k-points, 12 steps) on 16 vCPUs, summing to 3.7 min.", "r²SCAN+rVV10 single point with band energies, 3 runs (76 atoms, 12 k-points): from 19 s (bands at 29 k-points) to 39 s (bands at 68 k-points) on 16 vCPUs, summing to 81 s.", "Together these used 93 vCPU-minutes."]}}